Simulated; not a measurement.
{"formula": "FrNbF6", "space_group": "P4_2/mcm", "property": "spin–orbit splittings at the band edges", "method": {"name": "r²SCAN with spin–orbit coupling", "program": "dft", "known_error": "In our tests on 11 semiconductors with no atom heavier than tellurium, r²SCAN's split-off energies were typically 5% under the measured ones (in Carrier and Wei, arXiv:cond-mat/0403409), while its gaps are usually too narrow, and its spin splittings have had only one test against measurement (Sakano et al., arXiv:1205.3005)."}, "notes": ["The bands, and so the gap, were made self-consistent with spin–orbit coupling, with no atom moved.", "The crystal has an inversion, which with time reversal keeps every level twofold, so no band's spins are split.", "Coordinates of k are in the reciprocal axes of the conventional cell.", "The remaining notes are on the crystal's structure and ground state.", "Rough estimates, from structures that learned potentials relaxed, put some other structures of this formula higher, and DFT didn't calculate them.", "Nearly all the compounds of Fr from which the hull is built are copies of like elements' compounds, so a missing competing phase is likelier than usual.", "The gap of a halide in r²SCAN is typically 25 to 35% too narrow, by our tests.", "With spin–orbit coupling a gap in r²SCAN is usually too narrow, so it needn't be nearer the real one than the gap without."], "values": {"r²SCAN_gap_without_the_coupling_eV": 6.16, "r²SCAN_gap_with_the_coupling_eV": 5.93, "valence_top_at": "near k = (0.14, 0.14, 0.5)", "conduction_bottom_at": "Γ", "valence_spin_splitting_meV": 0, "valence_spin_splitting_coefficient_α_eV_Å": 0, "conduction_spin_splitting_meV": 0, "conduction_spin_splitting_coefficient_α_eV_Å": 0}, "structure": {"cell": {"a": 5.792, "c": 10.438}, "sites": [["Fr", "2b", 0, 0, 0.25], ["Nb", "2c", 0.5, 0.5, 0], ["F", "4i", 0.2665, 0.2665, 0], ["F", "8o", 0.3355, 0.3355, 0.3714]], "relaxed_in": "r²SCAN", "starting_structure": "a guess, made by putting other elements into another crystal's structure, with its cell estimated from like compounds, by learned potentials and a fit to DFT's volumes"}, "ground_state": {"method": "r²SCAN", "program": "dft", "energy_above_hull_meV_per_atom": 0, "magnetic_order": "none"}, "notes_on_the_results": {"notes": ["Without the coupling, neither edge is a threefold level that lies clear of the other bands, so no split-off energy is given."]}, "run_times": {"this_property": ["r²SCAN+SOC single point with band energies (16 atoms, 36 k-points, with a search for the band edges over many further k-points): 4.5 min on 16 vCPUs (AMD EPYC)."]}}